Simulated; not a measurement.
{"series": "Ni(CH2CHCH2)2* → Ni(CH2CHCH2)* + CH2CHCH2* on NiAl(110)", "what_changes": "the layer that covers the face", "about": "These values are gathered from the members' own records, and the series may have further members that aren't given here. A pair of members is compared in the methods that have both. The methods disagree on it if two put it in opposite orders, each by more than any stated margin, and it's otherwise too close to tell if one is within that margin. Signs are counted likewise. A percentage is null where the mean size is within the margin. Agreement between methods doesn't show that they're right.", "quantities": [{"quantity": "the top above the free molecule, in eV", "methods_and_checks": ["Plane-wave PAW DFT. rev-vdW-DF2 made the structures and vibrations, from starts that learned potentials proposed, and r²SCAN+rVV10, optB88-vdW and RPBE are single points on those structures. optB88-vdW is close kin to rev-vdW-DF2, so their agreement shows little. RPBE has no dispersion, so it binds large fragments too weakly, to the slab and to each other. A star marks what is adsorbed. Energies are electronic, with no zero-point energy unless they say so. PET-MAD ran with D3 dispersion. A covered cell keeps its whole layer, and no barrier to getting through that is counted. Against 15 barriers of small molecules on Ru, Rh, Ir and NiAl, derived from measurements (three are those of functionals that match molecular beams, one of them RPBE), the mean absolute error was 0.41 eV (46% of the mean size) in rev-vdW-DF2, 0.50 (55%) in r²SCAN+rVV10, 0.35 (39%) in optB88-vdW and 0.16 (18%) in RPBE. On average rev-vdW-DF2 put the 7 from the gas 0.56 eV (77%) too low, the 5 splittings on the surface 0.29 eV (31%) too low and the 3 recombinations 0.28 eV (22%) too high. In rev-vdW-DF2, 29 differences between them of over 0.2 eV (0.87 on average) were 58% off, and 86% had the right sign. So rev-vdW-DF2 missed our pass mark (0.2 eV and 25%, with differences under 50% off and 85% right in sign). RPBE met it. Trends between faces are barely tested. No measured case had a halogen, a precursor or a large ligand, or was on Mo or a silicide. That check is of clean faces. Among spectators only two values were checked, water's binding among O on Ru and CO's barrier to burning among O on Rh (with 0.44 of a layer, against the measured 0.5), and the mean absolute error was 0.18 eV (20% of the mean size) in rev-vdW-DF2, 0.33 (37%) in r²SCAN+rVV10, 0.18 (21%) in optB88-vdW and 0.27 (30%) in RPBE. These are too few for a pass."], "members": [{"member": "none", "rev-vdW-DF2": -0.84, "r²SCAN+rVV10": -0.87, "optB88-vdW": -0.96, "RPBE": 0.49}, {"member": "CH2CHCH2*, 2 in the cell, or 2.1 a nm²", "rev-vdW-DF2": -0.43, "r²SCAN+rVV10": -0.58, "optB88-vdW": -0.56, "RPBE": 1.37}, {"member": "CH3CH(CH2)CH3*, 2 in the cell, or 2.1 a nm² (CH3CH(CH2)CH3 is isobutyl, C4H9)", "rev-vdW-DF2": -0.64, "r²SCAN+rVV10": -0.76, "optB88-vdW": -0.81, "RPBE": 1.4}, {"member": "C2H5*, 5 in the cell, or 5.3 a nm²", "note": "Its own record lists doubts. ", "rev-vdW-DF2": 1.22, "r²SCAN+rVV10": 1.06, "optB88-vdW": 1.11, "RPBE": 3.6}, {"member": "CH3*, 6 in the cell, or 6.4 a nm²", "note": "Its own record lists doubts. ", "rev-vdW-DF2": 0.58, "r²SCAN+rVV10": 0.51, "optB88-vdW": 0.45, "RPBE": 2.73}, {"member": "H*, 10 in the cell, or 10.7 a nm²", "note": "Its own record lists doubts. ", "rev-vdW-DF2": -0.74, "r²SCAN+rVV10": -0.7, "optB88-vdW": -0.93, "RPBE": 0.73}, {"member": "Al*, 12 in the cell, or 12.8 a nm²", "note": "Its own record lists doubts.", "rev-vdW-DF2": -1.95, "r²SCAN+rVV10": -1.97, "optB88-vdW": -2.12, "RPBE": -0.88}, {"member": "Ni*, 21 in the cell, or 22.4 a nm²", "note": "The saddle's mode hardly changes the reacting Ni–C distance, so it's mainly another motion, such as a turn, a slide or an approach to the slab. Its own record lists doubts. ", "r²SCAN+rVV10": -3.17, "optB88-vdW": -3.08, "RPBE": -1.66}]}]}